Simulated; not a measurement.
{"material": "monolayer MoS₂ on Ag(110)", "family": "contacts to monolayer semiconductors", "design": {"channel": "MoS2", "contact": "Ag", "face": "(110)"}, "system": "monolayer MoS₂ on Ag(110)", "channel": "MoS₂", "contact": "Ag", "contact_structure": "fcc", "contact_face": "(110)", "method": "One unstrained sheet on a slab of the contact, relaxed in r²SCAN+rVV10 by our DFT code, with 0.1 eV of Gaussian smearing, from a structure that the learned potential PET-MAD had chosen and relaxed. The Fermi level and the electrostatic potential are from r²SCAN+rVV10 single points in our DFT code. The work of separation is from r²SCAN+rVV10 single points on the whole and its two parts, in our DFT code. The free sheet's HSE06 band edges, from our DFT code, with corrections for spin–orbit coupling and the k-mesh from r²SCAN+rVV10 in VASP 6.6.1 (our patched build), are placed by the electrostatic potential at the sheet's innermost atoms. The values are the cells' weighted mean. The sheet can shift the work function even of this contact's underside, so that is taken from a single point on each bare slab, with the contact's atoms left in place, in r²SCAN+rVV10 in our DFT code. The change in the vacuum level is counted from that bare underside too, so it includes any change that the sheet makes by moving the contact's top atoms.", "check_against_measurements": {"summary": "Against published spectra of 18 monolayers on clean conductors (such as those of Bruix et al.), hole barriers were 0.20 eV off (root mean square, and 0.64 at worst), and the change from one channel to another 0.13 eV off, while three monolayer transistors' electron barriers (Xing et al. and Liu et al.) were 0.16 to 0.63 eV under the calculated ones. The change from one contact to another is much less sure: in those spectra it was 0.23 eV off, no better than predicting no change (0.20), and in devices, mostly of thicker flakes that were calculated as one sheet, it was 0.34 eV off against 0.42, a gain that rests on one laboratory's series, with only 5 of 14 large calculated changes measured at half their size or more. One more measured contact gave no result, as its relaxation didn't settle. A later comparison, with one spectrum each of MoSSe, WSSe, PtTe₂, phosphorene, arsenene and PbI₂ (such as that of Sakano et al.), was worse: their hole barriers were 0.38 eV off (0.73 for phosphorene), and a change of channel 0.41 eV, against 0.73 for predicting none. Beyond those, only the dichalcogenides of Mo and W, PtSe₂, InSe and GaSe were compared. The other properties, the metallic compounds and most of the other contacts weren't.", "properties": {"electron barrier": {"bar": "missed, with an error of 0.23 eV in a change of contact in spectra, against 0.20 for predicting no change, though it met the bar in devices and, over all the spectra, for a change of channel", "least_change_taken_as_resolved": "0.45 eV"}, "hole barrier": {"bar": "missed, with an error of 0.23 eV in a change of contact in spectra, against 0.20 for predicting no change, though it met the bar in devices and, over all the spectra, for a change of channel", "least_change_taken_as_resolved": "0.45 eV"}}, "failed": {"a barrier's change between two contacts, against spectra": "an error in a change of 0.23 eV, against a bar of 0.40 and 0.20 for predicting no change, though it beat that against devices"}}, "limits": "This is an ideal, clean and static contact to an undoped sheet, unlike a metal that is evaporated straight onto one. The free sheet's edges are moved rigidly, which leaves out the contact's screening of the gap and the mixing of their states. Barriers read from transistors can be far lower. Only pure Fe, Co and Ni have spin, and no charge density wave is looked for, though a contact's free top layer can relax into one. A thin slab's work function and the change in its vacuum level swing with its thickness, and the sheet can settle differently on each slab. Here the two slabs' changes are 0.23 eV apart (5.4% of the work function).", "caution": "Some of these results are doubtful; see the notes after them.", "definitions": "The electron barrier is the sheet's conduction edge less the Fermi level, and the hole barrier the Fermi level less its valence edge. The spacing is between the two facing planes of atoms. The work of separation parts the two without letting either relax.", "free_sheet": {"structure": "2H", "lattice_A": [3.172, 3.172], "ionisation_energy_eV": 6.305, "electron_affinity_eV": 4.228}, "values": {"electron_barrier_eV": 0.326, "hole_barrier_eV": 1.752, "work_function_of_slab_underside_eV": 4.217, "vacuum_level_change_on_adding_sheet_eV": 0.353, "rigid_work_of_separation_J_per_m2": 0.791, "spacing_between_outer_planes_A": 2.469}, "cells": [{"contact_thickness": "6 planes", "contact_strains": [0.0241, -0.0343], "area_A2": 104.58, "weight": 0.5, "values": {"electron_barrier_eV": 0.247, "hole_barrier_eV": 1.831, "work_function_of_slab_underside_eV": 4.243, "vacuum_level_change_on_adding_sheet_eV": 0.24, "rigid_work_of_separation_J_per_m2": 0.826, "spacing_between_outer_planes_A": 2.449}, "largest_force_eV_per_A": 0.035, "structure_from_learned_potential": {"cell_A": [[-1.586, 8.242, 0.0], [-12.689, 0.0, 0.0], [0.0, 0.0, 26.822]], "symbols": ["Mo", "S", "S", "Mo", "S", "S", "Mo", "S", "S", "Mo", "S", "S", "Mo", "S", "S", "Mo", "S", "S", "Mo", "S", "S", "Mo", "S", "S", "Mo", "S", "S", "Mo", "S", "S", "Mo", "S", "S", "Mo", "S", "S", "Ag", "Ag", "Ag", "Ag", "Ag", "Ag", "Ag", "Ag", "Ag", "Ag", "Ag", "Ag", "Ag", "Ag", "Ag", "Ag", "Ag", "Ag", "Ag", "Ag", "Ag", "Ag", "Ag", "Ag", "Ag", "Ag", "Ag", "Ag", "Ag", "Ag", "Ag", "Ag", "Ag", "Ag", "Ag", "Ag", "Ag", "Ag", "Ag", "Ag", "Ag", "Ag", "Ag", "Ag", "Ag", "Ag", "Ag", "Ag", "Ag", "Ag", "Ag", "Ag", "Ag", "Ag"], "positions_A": [[-11.297, 7.094, 18.244], [-11.292, 8.921, 19.807], [-11.284, 8.924, 16.684], [-12.868, 9.845, 18.246], [-12.873, 11.664, 19.817], [-12.875, 11.664, 16.682], [-14.456, 12.576, 18.249], [-14.457, 14.413, 19.811], [-14.469, 14.404, 16.68], [-8.11, 7.108, 18.247], [-8.12, 8.927, 19.819], [-8.118, 8.933, 16.689], [-9.701, 9.84, 18.251], [-9.702, 11.677, 19.81], [-9.704, 11.674, 16.682], [-11.294, 12.576, 18.249], [-11.291, 14.424, 19.798], [-11.285, 14.422, 16.697], [-4.944, 7.093, 18.255], [-4.947, 8.927, 19.818], [-4.949, 8.925, 16.685], [-6.536, 9.837, 18.254], [-6.536, 11.68, 19.805], [-6.527, 11.684, 16.687], [-8.123, 12.6, 18.245], [-8.122, 14.423, 19.812], [-8.113, 14.436, 16.682], [-1.775, 7.075, 18.254], [-1.772, 8.922, 19.802], [-1.772, 8.915, 16.697], [-3.368, 9.838, 18.249], [-3.36, 11.666, 19.812], [-3.352, 11.664, 16.685], [-4.939, 12.592, 18.249], [-4.946, 14.413, 19.822], [-4.945, 14.414, 16.694], [-0.012, 0.041, 14.153], [-0.531, 2.791, 14.194], [-4.583, 1.797, 14.188], [-8.629, 0.884, 14.179], [-1.065, 5.538, 14.173], [-5.1, 4.548, 14.164], [-9.168, 3.632, 14.176], [-5.643, 7.288, 14.179], [-9.693, 6.379, 14.138], [-11.987, 7.332, 12.776], [-10.927, 1.839, 12.789], [-2.302, 0.922, 12.78], [-6.343, -0.021, 12.778], [-11.459, 4.579, 12.779], [-2.81, 3.671, 12.782], [-6.873, 2.721, 12.79], [-3.35, 6.416, 12.772], [-7.396, 5.47, 12.775], [-9.693, 6.41, 11.312], [-8.636, 0.916, 11.312], [-12.689, 0.0, 11.312], [-5.64, 7.326, 11.312], [-9.164, 3.663, 11.312], [-13.218, 2.747, 11.312], [-4.582, 1.832, 11.312], [-13.747, 5.495, 11.312], [-5.111, 4.579, 11.312], [-7.402, 5.495, 9.85], [-6.345, 0.0, 9.85], [-11.984, 7.326, 9.85], [-3.348, 6.41, 9.85], [-6.873, 2.747, 9.85], [-10.927, 1.832, 9.85], [-2.291, 0.916, 9.85], [-11.456, 4.579, 9.85], [-2.82, 3.663, 9.85], [-5.111, 4.579, 8.344], [-5.64, 7.326, 8.344], [-9.693, 6.41, 8.344], [-1.057, 5.495, 8.344], [-4.582, 1.832, 8.344], [-8.636, 0.916, 8.344], [0.0, 0.0, 8.344], [-9.164, 3.663, 8.344], [-0.529, 2.747, 8.344], [-2.82, 3.663, 7.0], [-3.348, 6.41, 7.0], [-7.402, 5.495, 7.0], [-11.456, 4.579, 7.0], [-2.291, 0.916, 7.0], [-6.345, 0.0, 7.0], [-11.984, 7.326, 7.0], [-6.873, 2.747, 7.0], [-10.927, 1.832, 7.0]]}, "structure_after_dft": {"cell_A": [[-1.586, 8.242, 0.0], [-12.689, 0.0, 0.0], [0.0, 0.0, 26.822]], "symbols": ["Mo", "S", "S", "Mo", "S", "S", "Mo", "S", "S", "Mo", "S", "S", "Mo", "S", "S", "Mo", "S", "S", "Mo", "S", "S", "Mo", "S", "S", "Mo", "S", "S", "Mo", "S", "S", "Mo", "S", "S", "Mo", "S", "S", "Ag", "Ag", "Ag", "Ag", "Ag", "Ag", "Ag", "Ag", "Ag", "Ag", "Ag", "Ag", "Ag", "Ag", "Ag", "Ag", "Ag", "Ag", "Ag", "Ag", "Ag", "Ag", "Ag", "Ag", "Ag", "Ag", "Ag", "Ag", "Ag", "Ag", "Ag", "Ag", "Ag", "Ag", "Ag", "Ag", "Ag", "Ag", "Ag", "Ag", "Ag", "Ag", "Ag", "Ag", "Ag", "Ag", "Ag", "Ag", "Ag", "Ag", "Ag", "Ag", "Ag", "Ag"], "positions_A": [[-11.298, 7.102, 18.168], [-11.286, 8.932, 19.723], [-11.279, 8.928, 16.594], [-12.865, 9.849, 18.164], [-12.873, 11.667, 19.735], [-12.879, 11.672, 16.594], [-14.457, 12.577, 18.176], [-14.457, 14.414, 19.732], [-14.476, 14.404, 16.609], [-8.108, 7.114, 18.161], [-8.111, 8.935, 19.723], [-8.12, 8.934, 16.584], [-9.697, 9.845, 18.166], [-9.696, 11.681, 19.72], [-9.72, 11.681, 16.6], [-11.296, 12.583, 18.175], [-11.287, 14.432, 19.718], [-11.295, 14.426, 16.621], [-4.94, 7.092, 18.161], [-4.947, 8.928, 19.715], [-4.944, 8.929, 16.589], [-6.534, 9.84, 18.156], [-6.534, 11.682, 19.702], [-6.53, 11.694, 16.585], [-8.124, 12.607, 18.154], [-8.117, 14.428, 19.717], [-8.115, 14.442, 16.58], [-1.776, 7.077, 18.18], [-1.771, 8.928, 19.718], [-1.765, 8.907, 16.613], [-3.361, 9.844, 18.162], [-3.366, 11.669, 19.722], [-3.338, 11.666, 16.587], [-4.936, 12.597, 18.155], [-4.951, 14.412, 19.728], [-4.935, 14.422, 16.59], [-0.009, 0.071, 14.129], [-0.543, 2.815, 14.16], [-4.568, 1.79, 14.152], [-8.668, 0.87, 14.154], [-1.04, 5.567, 14.153], [-5.099, 4.535, 14.141], [-9.132, 3.624, 14.15], [-5.664, 7.278, 14.16], [-9.69, 6.373, 14.12], [-11.991, 7.336, 12.794], [-10.931, 1.852, 12.805], [-2.301, 0.917, 12.802], [-6.353, -0.018, 12.82], [-11.449, 4.582, 12.814], [-2.81, 3.674, 12.803], [-6.867, 2.713, 12.806], [-3.351, 6.417, 12.83], [-7.394, 5.468, 12.801], [-9.693, 6.41, 11.341], [-8.636, 0.916, 11.341], [-12.689, 0.0, 11.341], [-5.64, 7.326, 11.341], [-9.164, 3.663, 11.341], [-13.218, 2.747, 11.341], [-4.582, 1.832, 11.341], [-13.747, 5.495, 11.341], [-5.111, 4.579, 11.341], [-7.402, 5.495, 9.932], [-6.345, 0.0, 9.932], [-11.984, 7.326, 9.932], [-3.348, 6.41, 9.932], [-6.873, 2.747, 9.932], [-10.927, 1.832, 9.932], [-2.291, 0.916, 9.932], [-11.456, 4.579, 9.932], [-2.82, 3.663, 9.932], [-5.111, 4.579, 8.444], [-5.64, 7.326, 8.444], [-9.693, 6.41, 8.444], [-1.057, 5.495, 8.444], [-4.582, 1.832, 8.444], [-8.636, 0.916, 8.444], [0.0, 0.0, 8.444], [-9.164, 3.663, 8.444], [-0.529, 2.747, 8.444], [-2.82, 3.663, 7.13], [-3.348, 6.41, 7.13], [-7.402, 5.495, 7.13], [-11.456, 4.579, 7.13], [-2.291, 0.916, 7.13], [-6.345, 0.0, 7.13], [-11.984, 7.326, 7.13], [-6.873, 2.747, 7.13], [-10.927, 1.832, 7.13]]}}, {"contact_thickness": "7 planes", "contact_strains": [0.0241, -0.0343], "area_A2": 104.58, "weight": 0.5, "values": {"electron_barrier_eV": 0.405, "hole_barrier_eV": 1.672, "work_function_of_slab_underside_eV": 4.191, "vacuum_level_change_on_adding_sheet_eV": 0.466, "rigid_work_of_separation_J_per_m2": 0.756, "spacing_between_outer_planes_A": 2.49}, "largest_force_eV_per_A": 0.031, "structure_from_learned_potential": {"cell_A": [[-1.586, 8.242, 0.0], [-12.689, 0.0, 0.0], [0.0, 0.0, 28.273]], "symbols": ["Mo", "S", "S", "Mo", "S", "S", "Mo", "S", "S", "Mo", "S", "S", "Mo", "S", "S", "Mo", "S", "S", "Mo", "S", "S", "Mo", "S", "S", "Mo", "S", "S", "Mo", "S", "S", "Mo", "S", "S", "Mo", "S", "S", "Ag", "Ag", "Ag", "Ag", "Ag", "Ag", "Ag", "Ag", "Ag", "Ag", "Ag", "Ag", "Ag", "Ag", "Ag", "Ag", "Ag", "Ag", "Ag", "Ag", "Ag", "Ag", "Ag", "Ag", "Ag", "Ag", "Ag", "Ag", "Ag", "Ag", "Ag", "Ag", "Ag", "Ag", "Ag", "Ag", "Ag", "Ag", "Ag", "Ag", "Ag", "Ag", "Ag", "Ag", "Ag", "Ag", "Ag", "Ag", "Ag", "Ag", "Ag", "Ag", "Ag", "Ag", "Ag", "Ag", "Ag", "Ag", "Ag", "Ag", "Ag", "Ag", "Ag"], "positions_A": [[-11.296, 7.094, 19.694], [-11.291, 8.92, 21.257], [-11.284, 8.924, 18.134], [-12.868, 9.845, 19.696], [-12.872, 11.663, 21.268], [-12.874, 11.663, 18.132], [-14.456, 12.575, 19.7], [-14.456, 14.412, 21.262], [-14.468, 14.404, 18.131], [-8.11, 7.108, 19.698], [-8.119, 8.926, 21.27], [-8.117, 8.933, 18.14], [-9.701, 9.839, 19.701], [-9.702, 11.677, 21.261], [-9.703, 11.673, 18.132], [-11.294, 12.576, 19.7], [-11.291, 14.423, 21.249], [-11.285, 14.422, 18.148], [-4.943, 7.092, 19.706], [-4.947, 8.927, 21.268], [-4.949, 8.925, 18.135], [-6.536, 9.836, 19.705], [-6.535, 11.68, 21.255], [-6.527, 11.684, 18.138], [-8.122, 12.6, 19.696], [-8.122, 14.422, 21.263], [-8.112, 14.436, 18.133], [-1.775, 7.074, 19.704], [-1.771, 8.922, 21.252], [-1.772, 8.914, 18.147], [-3.367, 9.838, 19.699], [-3.359, 11.666, 21.262], [-3.351, 11.663, 18.135], [-4.938, 12.591, 19.7], [-4.945, 14.412, 21.272], [-4.944, 14.414, 18.144], [-0.012, 0.042, 15.607], [-0.531, 2.791, 15.649], [-4.583, 1.796, 15.643], [-8.63, 0.883, 15.634], [-1.064, 5.539, 15.628], [-5.1, 4.547, 15.618], [-9.168, 3.632, 15.63], [-5.644, 7.288, 15.635], [-9.694, 6.378, 15.592], [-11.988, 7.332, 14.229], [-10.928, 1.839, 14.242], [-2.302, 0.922, 14.234], [-6.343, -0.021, 14.234], [-11.459, 4.578, 14.233], [-2.811, 3.671, 14.236], [-6.874, 2.721, 14.243], [-3.351, 6.416, 14.228], [-7.397, 5.47, 14.229], [-9.693, 6.41, 12.774], [-8.636, 0.916, 12.774], [-12.689, 0.0, 12.774], [-5.64, 7.326, 12.774], [-9.164, 3.663, 12.774], [-13.218, 2.747, 12.774], [-4.582, 1.832, 12.774], [-13.747, 5.495, 12.774], [-5.111, 4.579, 12.774], [-7.402, 5.495, 11.289], [-6.345, 0.0, 11.289], [-11.984, 7.326, 11.289], [-3.348, 6.41, 11.289], [-6.873, 2.747, 11.289], [-10.927, 1.832, 11.289], [-2.291, 0.916, 11.289], [-11.456, 4.579, 11.289], [-2.82, 3.663, 11.289], [-5.111, 4.579, 9.858], [-5.64, 7.326, 9.858], [-9.693, 6.41, 9.858], [-1.057, 5.495, 9.858], [-4.582, 1.832, 9.858], [-8.636, 0.916, 9.858], [0.0, 0.0, 9.858], [-9.164, 3.663, 9.858], [-0.529, 2.747, 9.858], [-2.82, 3.663, 8.327], [-3.348, 6.41, 8.327], [-7.402, 5.495, 8.327], [-11.456, 4.579, 8.327], [-2.291, 0.916, 8.327], [-6.345, 0.0, 8.327], [-11.984, 7.326, 8.327], [-6.873, 2.747, 8.327], [-10.927, 1.832, 8.327], [-0.529, 2.747, 7.0], [-1.057, 5.495, 7.0], [-5.111, 4.579, 7.0], [-9.164, 3.663, 7.0], [0.0, 0.0, 7.0], [-5.64, 7.326, 7.0], [-9.693, 6.41, 7.0], [-4.582, 1.832, 7.0], [-8.636, 0.916, 7.0]]}, "structure_after_dft": {"cell_A": [[-1.586, 8.242, 0.0], [-12.689, 0.0, 0.0], [0.0, 0.0, 28.273]], "symbols": ["Mo", "S", "S", "Mo", "S", "S", "Mo", "S", "S", "Mo", "S", "S", "Mo", "S", "S", "Mo", "S", "S", "Mo", "S", "S", "Mo", "S", "S", "Mo", "S", "S", "Mo", "S", "S", "Mo", "S", "S", "Mo", "S", "S", "Ag", "Ag", "Ag", "Ag", "Ag", "Ag", "Ag", "Ag", "Ag", "Ag", "Ag", "Ag", "Ag", "Ag", "Ag", "Ag", "Ag", "Ag", "Ag", "Ag", "Ag", "Ag", "Ag", "Ag", "Ag", "Ag", "Ag", "Ag", "Ag", "Ag", "Ag", "Ag", "Ag", "Ag", "Ag", "Ag", "Ag", "Ag", "Ag", "Ag", "Ag", "Ag", "Ag", "Ag", "Ag", "Ag", "Ag", "Ag", "Ag", "Ag", "Ag", "Ag", "Ag", "Ag", "Ag", "Ag", "Ag", "Ag", "Ag", "Ag", "Ag", "Ag", "Ag"], "positions_A": [[-11.297, 7.099, 19.661], [-11.285, 8.929, 21.215], [-11.279, 8.926, 18.086], [-12.866, 9.846, 19.657], [-12.873, 11.665, 21.226], [-12.879, 11.671, 18.087], [-14.457, 12.58, 19.668], [-14.457, 14.414, 21.225], [-14.475, 14.405, 18.098], [-8.109, 7.11, 19.657], [-8.112, 8.932, 21.218], [-8.118, 8.932, 18.081], [-9.697, 9.845, 19.659], [-9.698, 11.678, 21.215], [-9.718, 11.679, 18.091], [-11.295, 12.583, 19.667], [-11.288, 14.428, 21.211], [-11.293, 14.424, 18.11], [-4.94, 7.094, 19.658], [-4.946, 8.927, 21.212], [-4.945, 8.928, 18.084], [-6.533, 9.841, 19.653], [-6.534, 11.68, 21.2], [-6.53, 11.69, 18.081], [-8.123, 12.604, 19.651], [-8.117, 14.426, 21.212], [-8.113, 14.439, 18.078], [-1.775, 7.078, 19.672], [-1.771, 8.926, 21.212], [-1.767, 8.908, 18.104], [-3.362, 9.842, 19.658], [-3.364, 11.668, 21.215], [-3.341, 11.666, 18.082], [-4.938, 12.595, 19.652], [-4.949, 14.412, 21.222], [-4.938, 14.421, 18.086], [-0.011, 0.064, 15.585], [-0.537, 2.812, 15.611], [-4.572, 1.791, 15.598], [-8.658, 0.876, 15.607], [-1.047, 5.561, 15.607], [-5.096, 4.542, 15.595], [-9.14, 3.627, 15.603], [-5.659, 7.284, 15.61], [-9.689, 6.378, 15.577], [-11.991, 7.335, 14.212], [-10.93, 1.848, 14.224], [-2.3, 0.918, 14.219], [-6.352, -0.015, 14.231], [-11.45, 4.582, 14.229], [-2.81, 3.673, 14.222], [-6.869, 2.72, 14.225], [-3.35, 6.416, 14.242], [-7.394, 5.472, 14.218], [-9.693, 6.41, 12.776], [-8.636, 0.916, 12.776], [-12.689, 0.0, 12.776], [-5.64, 7.326, 12.776], [-9.164, 3.663, 12.776], [-13.218, 2.747, 12.776], [-4.582, 1.832, 12.776], [-13.747, 5.495, 12.776], [-5.111, 4.579, 12.776], [-7.402, 5.495, 11.315], [-6.345, 0.0, 11.315], [-11.984, 7.326, 11.315], [-3.348, 6.41, 11.315], [-6.873, 2.747, 11.315], [-10.927, 1.832, 11.315], [-2.291, 0.916, 11.315], [-11.456, 4.579, 11.315], [-2.82, 3.663, 11.315], [-5.111, 4.579, 9.901], [-5.64, 7.326, 9.901], [-9.693, 6.41, 9.901], [-1.057, 5.495, 9.901], [-4.582, 1.832, 9.901], [-8.636, 0.916, 9.901], [0.0, 0.0, 9.901], [-9.164, 3.663, 9.901], [-0.529, 2.747, 9.901], [-2.82, 3.663, 8.398], [-3.348, 6.41, 8.398], [-7.402, 5.495, 8.398], [-11.456, 4.579, 8.398], [-2.291, 0.916, 8.398], [-6.345, 0.0, 8.398], [-11.984, 7.326, 8.398], [-6.873, 2.747, 8.398], [-10.927, 1.832, 8.398], [-0.529, 2.747, 7.072], [-1.057, 5.495, 7.072], [-5.111, 4.579, 7.072], [-9.164, 3.663, 7.072], [0.0, 0.0, 7.072], [-5.64, 7.326, 7.072], [-9.693, 6.41, 7.072], [-4.582, 1.832, 7.072], [-8.636, 0.916, 7.072]]}}], "notes_on_the_results": {"notes": ["some of the sheet's atoms lie about a bond's length from the contact's, so mixed states may lie in its gap"]}, "run_times": ["starting structure from the learned potential PET-MAD, 2 runs (90 to 99 atoms): 43 to 49 s each on 16 vCPUs (AMD EPYC).", "r²SCAN+rVV10 relaxation in our DFT code (90 atoms): 485 s on 16 vCPUs (AMD EPYC).", "r²SCAN+rVV10 single point in our DFT code, 2 runs (90 to 99 atoms): 148 to 298 s each on 60 vCPUs (AMD EPYC).", "r²SCAN+rVV10 single points on the whole and its two parts in our DFT code (90 atoms): 144 s on 16 vCPUs (AMD EPYC).", "r²SCAN+rVV10 relaxation in our DFT code (99 atoms): 390 s on 60 vCPUs (AMD EPYC).", "r²SCAN+rVV10 single points on the whole and its two parts in our DFT code (99 atoms): 200 s on 60 vCPUs (AMD EPYC).", "single point in r²SCAN+rVV10, in our DFT code, 2 runs (54 to 63 atoms): 82 to 129 s each on 16 vCPUs (AMD EPYC)."]}